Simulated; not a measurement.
{"formula": "CaF2", "space_group": "Fm-3m", "property": "the elastic constants, and the bulk, shear and Young's moduli", "method": {"name": "small strains, starting from the crystal as relaxed in BEEF-vdW", "program": "VASP 6.6.1", "run_in": "BEEF-vdW", "as_run": ["VASP strained the relaxed crystal, in BEEF-vdW."], "in_general": "The cell is strained slightly along each independent direction, its atoms are relaxed, and the elastic constants are read from the stresses, in the ground state's own method and magnetic order. The moduli are Hill's means for a dense polycrystal at 0 K. They say how a perfect crystal gives at first, and nothing of when it yields or breaks. Our DFT code, VASP or ABINIT gives the forces and stresses, and our own scripts fit the constants to them. Outside our DFT code they also relax the atoms, and they correct VASP's stress for its cutoff."}, "notes": ["VASP strained the relaxed crystal, in BEEF-vdW."], "values": {"bulk_modulus_in_GPa": 69, "shear_modulus_in_GPa": 36, "Young's_modulus_in_GPa": 91}, "structure": {"cell": {"a": 5.562}, "sites": [["Ca", "4a", 0, 0, 0], ["F", "8c", 0.25, 0.25, 0.25]], "relaxed_in": "BEEF-vdW", "starting_structure": "a measured one from the Crystallography Open Database"}, "notes_on_the_results": {"notes": ["Elastic constants in GPa (atoms relaxed under strains of about 1%): C₁₁ = 145, C₁₂ = 31.6, C₄₄ = 25.7.", "A polycrystal, by Hill's mean: bulk modulus 69.4 GPa, shear modulus 35.6 GPa, Young's modulus 91.1 GPa, Poisson's ratio 0.28."]}, "run_times": {"this_calculation": ["The learned potential PET-OMat, finite-difference Hessian to precondition DFT's relaxation, 2 runs (3 atoms): 8 s each on 4 vCPUs (AMD EPYC).", "VASP, BEEF-vdW relaxation in a fixed cell for the elastic constants, 2 runs (3 atoms, 432 k-points, 2 steps): 38 to 40 s each on 16 vCPUs (AMD EPYC).", "Together these used 22 vCPU-minutes."]}}